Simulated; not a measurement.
{"formula": "SiP2O7", "space_group": "Pa-3", "property": "electric field gradients and quadrupole couplings", "method": {"name": "r²SCAN", "program": "dft", "known_error": "In our tests on 74 crystals, 83 quadrupole couplings of various elements lay typically 10% from the measured ones, and within 25% four times in five, though small ones can be far off."}, "notes": ["The gradients are for atoms at rest. Vzz is the tensor's principal value of largest size. A coupling is the size of eQVzz/h, for the isotope's tabulated quadrupole moment Q (Stone, IAEA, INDC(NDS)-0833, 2021). A site's number counts its element's sites in the structure's order.", "The remaining notes are on the crystal's structure and ground state.", "A real form can lie above another if it is made at high pressure or temperature. DFT can also misrank two forms, as r²SCAN puts rutile above anatase, and hcp Co above bcc.", "The gap in r²SCAN is typically 20 to 30% too narrow, by our tests."], "structure": {"cell": {"a": 7.66}, "sites": [["Si", "4a", 0, 0, 0], ["P", "8c", 0.3805, 0.3805, 0.3805], ["O", "4b", 0.5, 0.5, 0.5], ["O", "24d", 0.0612, 0.6943, 0.3971]], "relaxed_in": "r²SCAN", "starting_structure": "a calculated one from the Materials Project"}, "values": {"sites": {"Si": {"Vzz_1e21_V_per_m2": -0.06, "asymmetry": 0.0}, "P": {"Vzz_1e21_V_per_m2": 5.06, "asymmetry": 0.0}, "O1": {"Vzz_1e21_V_per_m2": 16.6, "asymmetry": 0.0, "Vzz_axis": "along ⟨111⟩ (towards a neighbouring P)", "isotope": "17O", "quadrupole_coupling_size_MHz": 10.3, "highest_NQR_line_MHz": 3.08}, "O2": {"Vzz_1e21_V_per_m2": 13.0, "asymmetry": 0.12, "Vzz_axis": "towards a neighbouring P", "isotope": "17O", "quadrupole_coupling_size_MHz": 8.06, "highest_NQR_line_MHz": 2.41}}}, "ground_state": {"method": "r²SCAN", "program": "dft", "energy_above_hull_meV_per_atom": 39, "magnetic_order": "none"}, "notes_on_the_results": {"notes": ["By Löwdin's projections, O1's p orbital along the axis of Vzz holds 1.48 electrons, and the two across it 1.84 each on average; O2's p orbital along the axis of Vzz holds 1.52 electrons, and the two across it 1.82 each on average. These counts move charge from anions to cations, so they compare only between sites with like neighbours, and to about 0.03 electron. In our tests such counts followed large changes of a gradient, but not always those of about 10%.", "The remaining notes are on the crystal's structure and ground state.", "The crystal lies 39 meV per atom above another structure of this formula, a measured one (COD 8103663) in space group P2_1/c."]}, "run_times": {"this_property": ["r²SCAN single point with electric field gradients (40 atoms, 5×5×5 k-mesh): 6 s on 16 vCPUs (Intel Xeon).", "r²SCAN single point (40 atoms, 5×5×5 k-mesh): 11 s on 16 vCPUs (Intel Xeon).", "Together these used 4.5 vCPU-minutes."]}}